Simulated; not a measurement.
{"material": "amorphous SiO₂/largely crystalline HfO₂ with an oxide layer of 75% Ga and 25% Mo", "family": "dipole layers between amorphous silica and largely crystalline hafnia", "design": {"dopant": "Mo", "codopant": "Ga", "share": 75}, "added_cations_1e14_per_cm2": {"Ga": 5.44, "Mo": 1.81}, "method": "Learned potentials made this structure. NEP89 quenched the two films, and PET-MAD relaxed them, and then, with every mass set to 25 u, melted the middle of the stack at 5000 K, held it at 3200 K for 4.5 ps, cooled it to 1400 K in 9 ps and then to 100 K, and relaxed it. r²SCAN at 500 eV (PAW, Γ point, dipole correction) then relaxed it for up to 12 steps, towards 0.12 eV/Å. Atoms tagged 0 stayed where the potentials put them, and those tagged 2 moved as one body. The undoped stacks' and crystalline oxides' values were calculated beforehand in the DFT code, with the same PAW files. A threshold shift is the vacuum step of a blank, which is the same stack with a layer of HfO₂, less this stack's.", "check_against_measurements": "This method missed its check: for six elements, differences between mean shifts were 0.32 V off, where 0.25 was allowed and predicting no change gives 0.44. That supports a large change's direction, and not its size. The other quantities are unchecked. No measured shift was compared for Ga. No measured shift was compared for Mo.", "limits": "There is no silicon channel, gate metal or fixed charge, and the layer was put at the interface by hand. The potentials have no explicit long-range electrostatics. PET-MAD's energies favour large dipoles more than r²SCAN's do, so it probably exaggerates differences between layers. The slab's free faces can set its gap. The melt's height is fixed by an assumed volume for each oxide, which the added thickness mostly repeats.", "note": "This is one small glass. Its step scatters from glass to glass by 0.6 to 1.2 V, depending on the layer, so only the mean of many is a prediction. A state's shares are as the DFT code divides it among the atoms, and another division would give other shares.", "zero_of_the_shifts": "The blank only adds HfO₂ to HfO₂, which should shift nothing, yet its vacuum step lies 0.26 ± 0.05 V from that of the stack with no layer, for an unknown cause. So the zero of these shifts is unsure by about that much, and those from the blank were mostly more negative than the measured ones.", "threshold_shift_of_all_cells_V": {"mean": 0.204, "standard_error": 0.068, "cells": 126, "mean_from_the_stack_with_no_layer": 0.467}, "r2SCAN": {"vacuum_step_hafnia_less_silica_eV": -2.576, "slab_gap_eV": 2.932, "highest_filled_state_shares": {"Si": 0.03, "O": 0.96, "Hf": 0.0, "Ga": 0.01, "Mo": 0.0}, "lowest_empty_state_shares": {"Si": 0.0, "O": 0.4, "Hf": 0.02, "Ga": 0.04, "Mo": 0.53}, "threshold_shift_V": 0.659, "largest_force_left_eV_per_angstrom": 0.111, "dopants": {"Ga": {"effective_coordination_number": 4.13, "oxygen_bond_angstrom": 1.872, "share_of_its_oxygens_on_Si": 0.2, "share_of_its_oxygens_on_Hf": 0.55}, "Mo": {"effective_coordination_number": 4.06, "oxygen_bond_angstrom": 1.809, "share_of_its_oxygens_on_Si": 0.0, "share_of_its_oxygens_on_Hf": 0.5}}, "Si_O_Si_bridges": 45, "oxygens_on_one_Si": 6, "O_O_bonds": 0}, "structure_from_the_learned_potentials": {"cell_angstrom": [10.5, 10.5, 29.0], "elements": "Si Si O O Si O Si O O O O O Si O O O Si O O O O Si O O Si O O O O O Si O O O O O O Si O O Si O O O Si O O O O O O Si O Si O O O Si O Si Si O Si Si Si Si Si O Si O Si O O O O Hf O Hf O O Hf O O Hf Hf Hf O Hf Hf O Hf O O O O O O O O Hf Hf O O O Hf Hf O Hf O O O O O Hf O O Hf Hf O O O Hf O O O O O Hf O O O Hf Hf O O O O Hf Hf Hf O O O O O O O O Ga O Ga Ga O O Ga O O O Mo O O Mo Ga O O Ga O", "tags": "11101100101010010100111100111001100011101110011100100000011110100000011022212222111112112111122221212221221222112112221111211121112221221121212111111111111111111111111", "positions_angstrom": [[1.394, 7.919, 11.465], [10.375, 5.02, 11.115], [9.237, 7.753, 9.992], [8.092, 8.083, 7.725], [0.236, 2.908, 9.061], [8.583, 7.817, 12.653], [3.524, 4.917, 7.75], [3.116, 3.634, 6.806], [2.208, 8.559, 10.17], [4.098, 6.416, 5.258], [4.288, 3.016, 11.301], [0.769, 2.7, 5.829], [0.151, 0.573, 14.508], [2.774, 8.664, 6.228], [2.64, 6.227, 7.391], [7.732, 1.549, 9.601], [5.498, 5.743, 5.891], [0.363, 4.415, 9.673], [1.29, 6.825, 5.303], [4.812, 10.078, 5.822], [4.738, 8.476, 10.244], [4.63, 4.426, 10.514], [0.752, 6.382, 11.327], [3.632, 0.356, 10.725], [6.309, 0.128, 6.017], [5.06, 5.32, 7.397], [5.373, 7.684, 12.774], [4.358, 5.884, 11.184], [3.577, 4.447, 9.275], [6.863, 2.955, 7.46], [2.055, 2.389, 6.785], [5.152, 1.882, 9.2], [0.47, 9.479, 14.551], [10.346, 6.828, 7.644], [1.585, 2.335, 8.344], [8.13, 5.674, 8.738], [0.255, 1.247, 13.023], [7.632, 0.967, 11.118], [6.06, 1.005, 11.539], [6.619, 6.899, 5.834], [10.09, 2.254, 11.942], [10.45, 1.951, 10.356], [6.713, 6.855, 10.643], [3.594, 10.123, 8.258], [2.75, 7.057, 5.997], [8.738, 5.189, 11.149], [6.253, 4.362, 10.192], [8.227, 9.964, 11.165], [6.418, 1.572, 5.257], [9.166, 7.465, 5.403], [8.485, 1.967, 12.068], [3.431, 10.082, 6.651], [10.021, 4.987, 5.892], [7.791, 7.989, 6.117], [2.642, 0.963, 6.287], [6.151, 4.342, 5.283], [6.517, 0.387, 7.602], [5.252, 7.269, 11.225], [0.175, 8.98, 11.659], [3.518, 9.483, 9.812], [4.74, 1.546, 10.738], [9.66, 3.036, 7.812], [7.444, 5.479, 10.205], [9.029, 7.041, 8.564], [10.364, 6.546, 6.033], [6.956, 3.012, 5.827], [6.589, 1.735, 8.487], [8.534, 3.008, 5.43], [9.867, 3.431, 6.238], [0.036, 3.803, 12.207], [9.122, 8.63, 11.372], [7.341, 9.453, 5.564], [5.996, 7.466, 23.736], [8.388, 9.214, 21.729], [3.188, 0.465, 23.684], [2.797, 1.894, 16.41], [5.667, 2.215, 21.925], [9.805, 0.461, 22.215], [5.995, 0.466, 23.737], [3.139, 9.216, 21.727], [3.559, 9.449, 19.341], [6.034, 0.318, 16.002], [9.484, 3.964, 19.989], [2.955, 2.248, 19.618], [0.424, 9.187, 19.652], [7.14, 9.214, 23.314], [9.788, 7.425, 20.116], [8.553, 1.955, 19.516], [4.554, 7.465, 22.21], [6.777, 3.743, 16.741], [8.263, 9.176, 17.485], [9.332, 2.649, 17.755], [10.229, 8.679, 17.743], [5.667, 5.714, 21.924], [3.138, 2.216, 21.727], [0.746, 0.462, 23.74], [3.138, 5.718, 21.728], [7.485, 7.701, 18.605], [8.436, 3.966, 23.689], [2.82, 5.929, 19.629], [1.891, 5.712, 23.315], [5.995, 3.966, 23.738], [0.416, 9.214, 21.927], [2.722, 4.003, 16.019], [7.141, 5.714, 23.315], [1.891, 2.213, 23.315], [1.738, 4.184, 19.823], [7.14, 2.214, 23.315], [0.746, 3.963, 23.743], [3.186, 3.965, 23.683], [4.43, 7.438, 20.082], [4.115, 5.838, 17.998], [8.388, 2.216, 21.73], [8.245, 5.038, 16.005], [4.088, 5.819, 15.054], [3.188, 7.465, 23.686], [9.804, 7.463, 22.215], [4.555, 3.966, 22.211], [8.061, 8.775, 15.682], [5.374, 8.07, 15.591], [6.751, 2.611, 19.38], [8.441, 6.003, 19.584], [0.416, 5.713, 21.928], [1.238, 1.331, 15.434], [9.236, 5.411, 17.828], [9.729, 6.552, 15.498], [0.415, 2.213, 21.93], [5.582, 3.803, 18.449], [1.55, 2.389, 18.073], [9.686, 0.32, 20.065], [0.748, 7.463, 23.74], [1.892, 9.212, 23.314], [9.804, 3.962, 22.216], [6.526, 5.513, 19.128], [8.437, 7.465, 23.689], [8.437, 0.464, 23.687], [2.014, 7.873, 19.433], [0.346, 3.995, 18.366], [4.555, 0.466, 22.212], [8.066, 1.936, 16.271], [5.666, 9.216, 21.924], [4.321, 0.619, 20.092], [8.388, 5.717, 21.73], [1.849, 0.075, 19.543], [9.177, 0.768, 15.204], [2.33, 7.906, 12.779], [2.048, 7.475, 15.933], [1.355, 5.772, 17.768], [0.413, 7.182, 16.757], [7.265, 6.237, 14.74], [2.08, 8.635, 14.393], [8.578, 7.612, 14.4], [4.137, 2.231, 14.895], [7.949, 0.585, 17.941], [2.928, 5.834, 16.47], [3.404, 10.459, 17.355], [8.909, 3.455, 15.236], [2.651, 4.033, 13.179], [4.753, 9.622, 16.13], [4.244, 3.981, 20.075], [5.025, 8.781, 17.982], [3.904, 3.954, 14.282], [5.624, 7.128, 18.653], [5.404, 4.561, 13.518], [4.128, 2.49, 17.983], [5.534, 6.529, 14.135], [3.506, 9.813, 14.837]]}, "structure_after_r2SCAN": {"cell_angstrom": [10.5, 10.5, 29.0], "elements": "Si Si O O Si O Si O O O O O Si O O O Si O O O O Si O O Si O O O O O Si O O O O O O Si O O Si O O O Si O O O O O O Si O Si O O O Si O Si Si O Si Si Si Si Si O Si O Si O O O O Hf O Hf O O Hf O O Hf Hf Hf O Hf Hf O Hf O O O O O O O O Hf Hf O O O Hf Hf O Hf O O O O O Hf O O Hf Hf O O O Hf O O O O O Hf O O O Hf Hf O O O O Hf Hf Hf O O O O O O O O Ga O Ga Ga O O Ga O O O Mo O O Mo Ga O O Ga O", "tags": "11101100101010010100111100111001100011101110011100100000011110100000011022212222111112112111122221212221221222112112221111211121112221221121212111111111111111111111111", "positions_angstrom": [[1.429, 7.976, 11.433], [10.419, 5.081, 11.088], [9.286, 7.805, 9.955], [8.092, 8.083, 7.725], [0.245, 2.94, 9.045], [8.606, 7.902, 12.558], [3.524, 4.917, 7.75], [3.116, 3.634, 6.806], [2.26, 8.592, 10.155], [4.098, 6.416, 5.258], [4.321, 3.069, 11.324], [0.769, 2.7, 5.829], [0.21, 0.8, 14.56], [2.774, 8.664, 6.228], [2.64, 6.227, 7.391], [7.743, 1.609, 9.594], [5.498, 5.743, 5.891], [0.384, 4.456, 9.649], [1.29, 6.825, 5.303], [4.812, 10.078, 5.822], [4.805, 8.533, 10.11], [4.649, 4.476, 10.502], [0.789, 6.446, 11.308], [3.664, 0.378, 10.745], [6.309, 0.128, 6.017], [5.06, 5.32, 7.397], [5.383, 7.906, 12.624], [4.389, 5.979, 11.09], [3.584, 4.443, 9.278], [6.863, 2.955, 7.46], [2.055, 2.389, 6.785], [5.161, 1.899, 9.217], [0.557, 9.708, 14.584], [10.346, 6.828, 7.644], [1.585, 2.335, 8.344], [8.13, 5.674, 8.738], [0.232, 1.369, 13.042], [7.655, 1.05, 11.11], [6.089, 1.06, 11.555], [6.619, 6.899, 5.834], [10.092, 2.354, 11.928], [10.454, 2.008, 10.362], [6.767, 6.896, 10.621], [3.594, 10.123, 8.258], [2.75, 7.057, 5.997], [8.78, 5.24, 11.146], [6.276, 4.388, 10.217], [8.295, 10.068, 11.133], [6.418, 1.572, 5.257], [9.166, 7.465, 5.403], [8.485, 2.072, 12.063], [3.431, 10.082, 6.651], [10.021, 4.987, 5.892], [7.791, 7.989, 6.117], [2.642, 0.963, 6.287], [6.151, 4.342, 5.283], [6.517, 0.387, 7.602], [5.295, 7.352, 11.117], [0.222, 9.053, 11.624], [3.553, 9.529, 9.791], [4.759, 1.588, 10.757], [9.66, 3.036, 7.812], [7.47, 5.498, 10.212], [9.029, 7.041, 8.564], [10.364, 6.546, 6.033], [6.956, 3.012, 5.827], [6.589, 1.735, 8.487], [8.534, 3.008, 5.43], [9.867, 3.431, 6.238], [0.098, 3.88, 12.192], [9.172, 8.722, 11.293], [7.341, 9.453, 5.564], [6.101, 8.038, 23.542], [8.494, 9.787, 21.535], [3.294, 1.037, 23.489], [2.848, 2.376, 16.272], [5.772, 2.788, 21.731], [9.91, 1.034, 22.02], [6.101, 1.038, 23.542], [3.244, 9.789, 21.532], [3.686, 10.001, 19.116], [6.203, 0.785, 15.751], [9.596, 4.514, 19.829], [3.054, 2.805, 19.44], [0.544, 9.755, 19.451], [7.245, 9.787, 23.119], [9.911, 7.986, 19.925], [8.61, 2.504, 19.325], [4.659, 8.038, 22.015], [6.873, 4.187, 16.582], [8.415, 9.745, 17.238], [9.375, 3.202, 17.57], [10.356, 9.206, 17.544], [5.772, 6.287, 21.73], [3.243, 2.789, 21.533], [0.852, 1.034, 23.545], [3.243, 6.291, 21.533], [7.634, 8.317, 18.434], [8.542, 4.539, 23.494], [2.922, 6.472, 19.439], [1.997, 6.285, 23.12], [6.101, 4.539, 23.544], [0.522, 9.786, 21.732], [2.706, 4.459, 15.812], [7.246, 6.287, 23.12], [1.997, 2.785, 23.12], [1.848, 4.715, 19.672], [7.246, 2.787, 23.12], [0.851, 4.536, 23.548], [3.292, 4.537, 23.488], [4.565, 8.006, 19.876], [4.213, 6.318, 17.833], [8.493, 2.789, 21.536], [8.41, 5.381, 15.854], [4.286, 6.155, 14.998], [3.293, 8.038, 23.491], [9.909, 8.035, 22.02], [4.66, 4.539, 22.016], [8.136, 9.099, 15.521], [5.496, 8.543, 15.37], [6.841, 3.254, 19.247], [8.556, 6.581, 19.384], [0.521, 6.286, 21.733], [1.325, 1.618, 15.384], [9.341, 5.921, 17.67], [9.919, 6.906, 15.345], [0.521, 2.786, 21.735], [5.655, 4.376, 18.256], [1.622, 2.907, 17.93], [9.822, 0.895, 19.871], [0.853, 8.035, 23.545], [1.998, 9.784, 23.119], [9.909, 4.535, 22.021], [6.648, 6.101, 18.884], [8.542, 8.038, 23.495], [8.542, 1.036, 23.493], [2.141, 8.44, 19.249], [0.436, 4.519, 18.232], [4.661, 1.039, 22.017], [8.062, 2.351, 16.113], [5.772, 9.788, 21.729], [4.432, 1.168, 19.896], [8.493, 6.29, 21.535], [1.983, 0.624, 19.311], [9.289, 0.991, 15.38], [2.35, 8.009, 12.761], [2.224, 7.905, 15.817], [1.448, 6.286, 17.648], [0.542, 7.702, 16.568], [7.368, 6.582, 14.703], [2.211, 8.98, 14.241], [8.726, 7.932, 14.3], [4.144, 2.64, 14.733], [7.949, 1.122, 17.841], [3.02, 6.257, 16.321], [3.571, 10.981, 17.118], [8.93, 3.764, 15.003], [2.761, 4.526, 12.975], [4.882, 10.099, 15.874], [4.351, 4.547, 19.9], [5.121, 9.282, 17.729], [3.974, 4.369, 14.116], [5.77, 7.7, 18.451], [5.507, 4.893, 13.381], [4.208, 3.05, 17.798], [5.681, 6.88, 14.039], [3.61, 10.21, 14.594]]}, "run_times": ["melt and quench of 2 cells with the learned potential PET-MAD, 64 runs (167 atoms): 2,276 to 6,122 s each on 4 vCPUs (AMD EPYC, Intel Xeon).", "r²SCAN relaxation, 128 runs (167 atoms): 87 to 890 s each on 16 vCPUs (AMD EPYC, Intel Xeon).", "HSE06 single point, 4 runs (167 atoms): 673 to 1,024 s each on 16 vCPUs (AMD EPYC, Intel Xeon)."]}